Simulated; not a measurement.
{"material": "amorphous Zr₀.₆La₀.₄O₁.₈ on 4H-SiC", "family": "amorphous insulators on GaN and silicon carbide", "design": {"channel": "4H-SiC", "host": "Zr", "guest": "La", "share": 0.4, "nitrogen": 0}, "what": "one periodic stack of amorphous Zr₀.₆La₀.₄O₁.₈ and 4H-SiC(0001), with two interfaces", "formula": "La12Zr18C120H24O66Si120", "method": "Quenched from the melt with the learned potential PET-MAD, and partly relaxed in r²SCAN with the channel's inner planes held. The barriers use this stack's line-up, HSE06 edges for the channel, and dielectric-dependent PBE0 edges for the vibrating glass. The channel is two mirrored halves, whose backs are capped with hydrogen and face each other across a gap.", "check_against_measurements": {"summary": "Barriers for holes were compared with 18 photoemission values from three groups, mostly of simple oxides on GaN. A change of insulator within one group's values was 0.63 eV off, against 1.03 eV for predicting no change, but among the metal oxides alone it was hardly better than predicting no change. Barriers for electrons failed the same check (1.6 eV off, no better than no change), and oxynitrides, the interface's own dipole and the other properties are unchecked.", "properties": {"barrier for holes": {"bar": "missed, with an error in a change of 0.63 eV, where 0.5 was allowed and predicting no change gives 1.03", "least_change_taken_as_resolved": "0.65 eV"}}, "failed": {"barrier for electrons": "an error in a change of 1.63 eV, against a bar of 0.50 and 1.60 for predicting no change"}}, "known_limit": "Against 12 measured cases on GaN and SiC, ten of this method's conduction edges were within about 0.8 eV, as often high as low. MgO's was about 3 eV too low, and that of an oxide of Al and Ti 1.5 eV too high. So a change in the barrier for electrons between insulators was no better than predicting none.", "caveats": ["By our own rule, a cell is partly crystallised if its cations' strongest Bragg peak is over half a perfect crystal's. Glassy ones have 0.15 to 0.4 of it, and some lie between.", "The hybrid's gaps of these glasses can miss those of real films by about 2 eV either way. Silica's is 9.9 eV against a measured 8.9 (Afanas'ev and Stesmans, 2000), and MgO's barriers on GaN are 2.3 eV for holes and 0.1 for electrons, against a measured 1.2 and 2.8 (Supardan and colleagues, 2019)."], "quench_ps": 13.8, "partly_crystallised": false, "strongest_bragg_peak_of_the_cations": 0.305, "barriers_ev": {"electrons": -0.3, "holes": 2.694}, "r2scan_gap_at_one_k_point_ev": 2.367, "largest_force_left_ev_angstrom": 0.048, "structure_from_learned_potential": {"lattice_angstrom": [[9.228, 5.328, 0.0], [-9.228, 5.328, 0.0], [0.0, 0.0, 43.705]], "sites_fractional": [["Si", 0.0002, 0.5082, 0.626], ["Si", 0.1695, 0.8384, 0.6273], ["Si", 0.9975, 0.9993, 0.6264], ["Si", 0.1672, 0.3341, 0.6285], ["Si", 0.335, 0.6674, 0.6279], ["Si", 0.33, 0.1658, 0.6279], ["Si", 0.5025, 0.4981, 0.626], ["Si", 0.6628, 0.8267, 0.6262], ["Si", 0.4999, 0.0004, 0.6258], ["Si", 0.6695, 0.3323, 0.6271], ["Si", 0.8326, 0.6681, 0.6256], ["Si", 0.8256, 0.1563, 0.6276], ["C", 0.1702, 0.6709, 0.613], ["C", 0.333, 0.0023, 0.6126], ["C", 0.1653, 0.1673, 0.613], ["C", 0.334, 0.5003, 0.6134], ["C", 0.4992, 0.8322, 0.6124], ["C", 0.4993, 0.3297, 0.6132], ["C", 0.6657, 0.6643, 0.6113], ["C", 0.83, 0.9951, 0.6123], ["C", 0.6668, 0.1656, 0.6123], ["C", 0.8323, 0.5009, 0.6119], ["C", 0.0019, 0.8347, 0.6124], ["C", 0.9963, 0.333, 0.6149], ["Si", 0.1677, 0.6678, 0.5696], ["Si", 0.3329, 0.0005, 0.5694], ["Si", 0.1667, 0.167, 0.5697], ["Si", 0.3332, 0.5001, 0.5698], ["Si", 0.4997, 0.8328, 0.5693], ["Si", 0.4996, 0.3322, 0.5697], ["Si", 0.6664, 0.6663, 0.5688], ["Si", 0.8326, 0.9991, 0.5693], ["Si", 0.6669, 0.1666, 0.5693], ["Si", 0.8329, 0.4999, 0.5691], ["Si", 0.0006, 0.8338, 0.5693], ["Si", 0.9991, 0.3331, 0.5703], ["C", 0.1667, 0.5, 0.5551], ["C", 0.3333, 0.8333, 0.5551], ["C", 0.1667, 1.0, 0.5551], ["C", 0.3333, 0.3333, 0.5551], ["C", 0.5, 0.6667, 0.5551], ["C", 0.5, 0.1667, 0.5551], ["C", 0.6667, 0.5, 0.5551], ["C", 0.8333, 0.8333, 0.5551], ["C", 0.6667, 1.0, 0.5551], ["C", 0.8333, 0.3333, 0.5551], ["C", 0.0, 0.6667, 0.5551], ["C", 0.0, 0.1667, 0.5551], ["Si", 0.1667, 0.5, 0.5118], ["Si", 0.3333, 0.8333, 0.5118], ["Si", 0.1667, 1.0, 0.5118], ["Si", 0.3333, 0.3333, 0.5118], ["Si", 0.5, 0.6667, 0.5118], ["Si", 0.5, 0.1667, 0.5118], ["Si", 0.6667, 0.5, 0.5118], ["Si", 0.8333, 0.8333, 0.5118], ["Si", 0.6667, 1.0, 0.5118], ["Si", 0.8333, 0.3333, 0.5118], ["Si", 0.0, 0.6667, 0.5118], ["Si", 0.0, 0.1667, 0.5118], ["C", 0.1667, 0.6667, 0.4974], ["C", 0.3333, 0.0, 0.4974], ["C", 0.1667, 0.1667, 0.4974], ["C", 0.3333, 0.5, 0.4974], ["C", 0.5, 0.8333, 0.4974], ["C", 0.5, 0.3333, 0.4974], ["C", 0.6667, 0.6667, 0.4974], ["C", 0.8333, 0.0, 0.4974], ["C", 0.6667, 0.1667, 0.4974], ["C", 0.8333, 0.5, 0.4974], ["C", 0.0, 0.8333, 0.4974], ["C", 0.0, 0.3333, 0.4974], ["Si", 0.1667, 0.6667, 0.4542], ["Si", 0.3333, 0.0, 0.4542], ["Si", 0.1667, 0.1667, 0.4542], ["Si", 0.3333, 0.5, 0.4542], ["Si", 0.5, 0.8333, 0.4542], ["Si", 0.5, 0.3333, 0.4542], ["Si", 0.6667, 0.6667, 0.4542], ["Si", 0.8333, 0.0, 0.4542], ["Si", 0.6667, 0.1667, 0.4542], ["Si", 0.8333, 0.5, 0.4542], ["Si", 0.0, 0.8333, 0.4542], ["Si", 0.0, 0.3333, 0.4542], ["C", 1.0, 0.5, 0.4399], ["C", 0.1667, 0.8333, 0.4399], ["C", 0.0, 0.0, 0.4399], ["C", 0.1667, 0.3333, 0.4399], ["C", 0.3333, 0.6667, 0.4399], ["C", 0.3333, 0.1667, 0.4399], ["C", 0.5, 0.5, 0.4399], ["C", 0.6667, 0.8333, 0.4399], ["C", 0.5, 1.0, 0.4399], ["C", 0.6667, 0.3333, 0.4399], ["C", 0.8333, 0.6667, 0.4399], ["C", 0.8333, 0.1667, 0.4399], ["Si", 1.0, 0.5, 0.3966], ["Si", 0.1667, 0.8333, 0.3966], ["Si", 0.0, 0.0, 0.3966], ["Si", 0.1667, 0.3333, 0.3966], ["Si", 0.3333, 0.6667, 0.3966], ["Si", 0.3333, 0.1667, 0.3966], ["Si", 0.5, 0.5, 0.3966], ["Si", 0.6667, 0.8333, 0.3966], ["Si", 0.5, 1.0, 0.3966], ["Si", 0.6667, 0.3333, 0.3966], ["Si", 0.8333, 0.6667, 0.3966], ["Si", 0.8333, 0.1667, 0.3966], ["C", 0.1667, 0.6667, 0.3822], ["C", 0.3333, 0.0, 0.3822], ["C", 0.1667, 0.1667, 0.3822], ["C", 0.3333, 0.5, 0.3822], ["C", 0.5, 0.8333, 0.3822], ["C", 0.5, 0.3333, 0.3822], ["C", 0.6667, 0.6667, 0.3822], ["C", 0.8333, 0.0, 0.3822], ["C", 0.6667, 0.1667, 0.3822], ["C", 0.8333, 0.5, 0.3822], ["C", 0.0, 0.8333, 0.3822], ["C", 0.0, 0.3333, 0.3822], ["H", 0.1667, 0.6667, 0.3577], ["H", 0.3333, 0.0, 0.3577], ["H", 0.1667, 0.1667, 0.3577], ["H", 0.3333, 0.5, 0.3577], ["H", 0.5, 0.8333, 0.3577], ["H", 0.5, 0.3333, 0.3577], ["H", 0.6667, 0.6667, 0.3577], ["H", 0.8333, 0.0, 0.3577], ["H", 0.6667, 0.1667, 0.3577], ["H", 0.8333, 0.5, 0.3577], ["H", 0.0, 0.8333, 0.3577], ["H", 0.0, 0.3333, 0.3577], ["Si", 0.001, 0.504, 0.0001], ["Si", 0.1614, 0.8325, 0.9999], ["Si", 0.0009, 0.0026, 0.0004], ["Si", 0.1667, 0.3351, 0.0008], ["Si", 0.3341, 0.6753, 0.9992], ["Si", 0.3362, 0.1697, 0.9995], ["Si", 0.4992, 0.5037, 0.9996], ["Si", 0.6638, 0.8331, 0.0006], ["Si", 0.5083, 0.007, 0.9989], ["Si", 0.669, 0.3374, 0.9996], ["Si", 0.8295, 0.6701, 0.001], ["Si", 0.8352, 0.1653, 0.0006], ["C", 0.1659, 0.6694, 0.0147], ["C", 0.3347, 0.0006, 0.0125], ["C", 0.169, 0.1686, 0.0145], ["C", 0.3327, 0.5047, 0.0137], ["C", 0.5006, 0.8385, 0.0144], ["C", 0.5015, 0.3359, 0.0137], ["C", 0.6641, 0.6675, 0.0151], ["C", 0.8337, 0.9999, 0.0148], ["C", 0.6706, 0.1717, 0.0143], ["C", 0.8335, 0.5032, 0.0141], ["C", 0.9984, 0.8355, 0.0147], ["C", 0.9997, 0.3354, 0.014], ["Si", 0.1666, 0.6671, 0.0576], ["Si", 0.3337, 0.9999, 0.0569], ["Si", 0.1673, 0.167, 0.0577], ["Si", 0.3334, 0.5012, 0.0572], ["Si", 0.4998, 0.8343, 0.0575], ["Si", 0.5003, 0.3337, 0.0573], ["Si", 0.666, 0.6666, 0.0579], ["Si", 0.8334, 0.9998, 0.0578], ["Si", 0.6672, 0.1674, 0.0576], ["Si", 0.8332, 0.5004, 0.0575], ["Si", 0.9996, 0.8337, 0.0578], ["Si", 0.9999, 0.3338, 0.0576], ["C", 0.1667, 0.5, 0.0719], ["C", 0.3333, 0.8333, 0.0719], ["C", 0.1667, 1.0, 0.0719], ["C", 0.3333, 0.3333, 0.0719], ["C", 0.5, 0.6667, 0.0719], ["C", 0.5, 0.1667, 0.0719], ["C", 0.6667, 0.5, 0.0719], ["C", 0.8333, 0.8333, 0.0719], ["C", 0.6667, 1.0, 0.0719], ["C", 0.8333, 0.3333, 0.0719], ["C", 0.0, 0.6667, 0.0719], ["C", 0.0, 0.1667, 0.0719], ["Si", 0.1667, 0.5, 0.1152], ["Si", 0.3333, 0.8333, 0.1152], ["Si", 0.1667, 1.0, 0.1152], ["Si", 0.3333, 0.3333, 0.1152], ["Si", 0.5, 0.6667, 0.1152], ["Si", 0.5, 0.1667, 0.1152], ["Si", 0.6667, 0.5, 0.1152], ["Si", 0.8333, 0.8333, 0.1152], ["Si", 0.6667, 1.0, 0.1152], ["Si", 0.8333, 0.3333, 0.1152], ["Si", 0.0, 0.6667, 0.1152], ["Si", 0.0, 0.1667, 0.1152], ["C", 0.1667, 0.6667, 0.1297], ["C", 0.3333, 0.0, 0.1297], ["C", 0.1667, 0.1667, 0.1297], ["C", 0.3333, 0.5, 0.1297], ["C", 0.5, 0.8333, 0.1297], ["C", 0.5, 0.3333, 0.1297], ["C", 0.6667, 0.6667, 0.1297], ["C", 0.8333, 0.0, 0.1297], ["C", 0.6667, 0.1667, 0.1297], ["C", 0.8333, 0.5, 0.1297], ["C", 0.0, 0.8333, 0.1297], ["C", 0.0, 0.3333, 0.1297], ["Si", 0.1667, 0.6667, 0.1728], ["Si", 0.3333, 0.0, 0.1728], ["Si", 0.1667, 0.1667, 0.1728], ["Si", 0.3333, 0.5, 0.1728], ["Si", 0.5, 0.8333, 0.1728], ["Si", 0.5, 0.3333, 0.1728], ["Si", 0.6667, 0.6667, 0.1728], ["Si", 0.8333, 0.0, 0.1728], ["Si", 0.6667, 0.1667, 0.1728], ["Si", 0.8333, 0.5, 0.1728], ["Si", 0.0, 0.8333, 0.1728], ["Si", 0.0, 0.3333, 0.1728], ["C", 1.0, 0.5, 0.1871], ["C", 0.1667, 0.8333, 0.1871], ["C", 0.0, 0.0, 0.1871], ["C", 0.1667, 0.3333, 0.1871], ["C", 0.3333, 0.6667, 0.1871], ["C", 0.3333, 0.1667, 0.1871], ["C", 0.5, 0.5, 0.1871], ["C", 0.6667, 0.8333, 0.1871], ["C", 0.5, 1.0, 0.1871], ["C", 0.6667, 0.3333, 0.1871], ["C", 0.8333, 0.6667, 0.1871], ["C", 0.8333, 0.1667, 0.1871], ["Si", 1.0, 0.5, 0.2304], ["Si", 0.1667, 0.8333, 0.2304], ["Si", 0.0, 0.0, 0.2304], ["Si", 0.1667, 0.3333, 0.2304], ["Si", 0.3333, 0.6667, 0.2304], ["Si", 0.3333, 0.1667, 0.2304], ["Si", 0.5, 0.5, 0.2304], ["Si", 0.6667, 0.8333, 0.2304], ["Si", 0.5, 1.0, 0.2304], ["Si", 0.6667, 0.3333, 0.2304], ["Si", 0.8333, 0.6667, 0.2304], ["Si", 0.8333, 0.1667, 0.2304], ["C", 0.1667, 0.6667, 0.2449], ["C", 0.3333, 0.0, 0.2449], ["C", 0.1667, 0.1667, 0.2449], ["C", 0.3333, 0.5, 0.2449], ["C", 0.5, 0.8333, 0.2449], ["C", 0.5, 0.3333, 0.2449], ["C", 0.6667, 0.6667, 0.2449], ["C", 0.8333, 0.0, 0.2449], ["C", 0.6667, 0.1667, 0.2449], ["C", 0.8333, 0.5, 0.2449], ["C", 0.0, 0.8333, 0.2449], ["C", 0.0, 0.3333, 0.2449], ["H", 0.1667, 0.6667, 0.2694], ["H", 0.3333, 0.0, 0.2694], ["H", 0.1667, 0.1667, 0.2694], ["H", 0.3333, 0.5, 0.2694], ["H", 0.5, 0.8333, 0.2694], ["H", 0.5, 0.3333, 0.2694], ["H", 0.6667, 0.6667, 0.2694], ["H", 0.8333, 0.0, 0.2694], ["H", 0.6667, 0.1667, 0.2694], ["H", 0.8333, 0.5, 0.2694], ["H", 0.0, 0.8333, 0.2694], ["H", 0.0, 0.3333, 0.2694], ["O", 0.9666, 0.6363, 0.7783], ["O", 0.0041, 0.5165, 0.9624], ["Zr", 0.5722, 0.0945, 0.8613], ["O", 0.8319, 0.1535, 0.9629], ["O", 0.9667, 0.8177, 0.9064], ["Zr", 0.4858, 0.6307, 0.6945], ["O", 0.3301, 0.6913, 0.9622], ["O", 0.4407, 0.048, 0.723], ["O", 0.7287, 0.5415, 0.8377], ["Zr", 0.7785, 0.6397, 0.7529], ["Zr", 0.032, 0.8241, 0.8049], ["O", 0.5837, 0.9188, 0.8427], ["O", 0.8735, 0.8298, 0.78], ["O", 0.3183, 0.1622, 0.6664], ["O", 0.8275, 0.6742, 0.9633], ["O", 0.5127, 0.4981, 0.6635], ["La", 0.5186, 0.3146, 0.6992], ["O", 0.7269, 0.0745, 0.8957], ["La", 0.3916, 0.076, 0.7719], ["O", 0.2827, 0.1619, 0.7355], ["O", 0.9961, 0.862, 0.7163], ["O", 0.1755, 0.8476, 0.6658], ["O", 0.1413, 0.8232, 0.9622], ["O", 0.4191, 0.4811, 0.852], ["O", 0.3025, 0.3551, 0.9106], ["O", 0.3445, 0.9365, 0.8637], ["O", 0.1951, 0.0196, 0.8044], ["O", 0.1078, 0.4616, 0.8659], ["La", 0.3349, 0.9372, 0.9281], ["O", 0.3247, 0.662, 0.8301], ["O", 0.4932, 0.9968, 0.6627], ["O", 0.4999, 0.5038, 0.9625], ["O", 0.0158, 0.1246, 0.8991], ["O", 0.3377, 0.1714, 0.9614], ["La", 0.7949, 0.9719, 0.8121], ["O", 0.5202, 0.2349, 0.8302], ["O", 0.6265, 0.9623, 0.779], ["O", 0.3447, 0.6737, 0.6661], ["Zr", 0.2053, 0.4258, 0.8285], ["Zr", 0.1403, 0.0607, 0.6994], ["O", 0.6754, 0.6952, 0.7231], ["Zr", 0.9352, 0.2384, 0.8775], ["Zr", 0.8541, 0.6963, 0.8711], ["O", 0.9932, 0.9991, 0.6637], ["La", 0.1841, 0.0965, 0.8586], ["O", 0.9138, 0.3455, 0.9121], ["O", 0.0535, 0.2128, 0.8388], ["O", 0.5108, 0.8172, 0.7148], ["O", 0.838, 0.5427, 0.7218], ["Zr", 0.9865, 0.6896, 0.6922], ["O", 0.027, 0.1471, 0.7174], ["La", 0.541, 0.4068, 0.923], ["O", 0.6367, 0.4604, 0.7774], ["O", 0.5321, 0.0304, 0.9611], ["O", 0.1385, 0.6926, 0.9065], ["O", 0.9503, 0.887, 0.8411], ["O", 0.813, 0.13, 0.665], ["O", 0.4013, 0.4499, 0.7184], ["O", 0.5881, 0.7083, 0.8118], ["O", 0.6522, 0.8036, 0.6635], ["O", 0.1746, 0.7236, 0.7194], ["La", 0.2176, 0.3353, 0.7514], ["O", 0.0278, 0.6844, 0.8415], ["O", 0.3288, 0.6064, 0.7642], ["La", 0.2103, 0.5144, 0.9275], ["O", 0.7851, 0.2176, 0.8425], ["O", 0.8416, 0.678, 0.6626], ["O", 0.2848, 0.8256, 0.7831], ["O", 0.1604, 0.3254, 0.9633], ["O", 0.6916, 0.7364, 0.8822], ["Zr", 0.2179, 0.7151, 0.864], ["O", 0.1653, 0.3358, 0.6656], ["Zr", 0.5264, 0.4275, 0.8188], ["Zr", 0.7247, 0.208, 0.9336], ["O", 0.3839, 0.7097, 0.89], ["O", 0.7974, 0.5357, 0.9028], ["O", 0.6769, 0.3312, 0.6642], ["O", 0.6583, 0.8282, 0.9639], ["Zr", 0.9605, 0.6503, 0.9349], ["O", 0.0051, 0.5361, 0.6635], ["O", 0.0591, 0.425, 0.7383], ["O", 0.2451, 0.0717, 0.9054], ["Zr", 0.516, 0.7036, 0.8586], ["O", 0.6752, 0.338, 0.961], ["O", 0.3191, 0.3479, 0.801], ["La", 0.9786, 0.3372, 0.6904], ["Zr", 0.1403, 0.6145, 0.759], ["Zr", 0.3756, 0.8739, 0.6968], ["O", 0.5573, 0.181, 0.9017], ["La", 0.8071, 0.9099, 0.9263], ["O", 0.0082, 0.0122, 0.9626], ["Zr", 0.1744, 0.1721, 0.9346], ["La", 0.7888, 0.9414, 0.7033], ["O", 0.0763, 0.4543, 0.7994], ["Zr", 0.4529, 0.7747, 0.7906], ["La", 0.8572, 0.437, 0.8158]]}, "structure_after_r2scan": {"lattice_angstrom": [[9.228, 5.328, 0.0], [-9.228, 5.328, 0.0], [0.0, 0.0, 43.705]], "sites_fractional": [["Si", 0.9993, 0.505, 0.6259], ["Si", 0.1694, 0.8355, 0.627], ["Si", 0.9974, 0.9971, 0.6259], ["Si", 0.1676, 0.3318, 0.6282], ["Si", 0.3346, 0.6648, 0.6278], ["Si", 0.3297, 0.1635, 0.6276], ["Si", 0.502, 0.4957, 0.6259], ["Si", 0.6616, 0.824, 0.6256], ["Si", 0.4993, 0.9983, 0.6259], ["Si", 0.6685, 0.3304, 0.6275], ["Si", 0.832, 0.666, 0.6254], ["Si", 0.8243, 0.153, 0.6274], ["C", 0.1695, 0.6679, 0.613], ["C", 0.3329, 0.0002, 0.6125], ["C", 0.1652, 0.1653, 0.6128], ["C", 0.3338, 0.4983, 0.6133], ["C", 0.4984, 0.8307, 0.6123], ["C", 0.4989, 0.3279, 0.6131], ["C", 0.6653, 0.662, 0.6112], ["C", 0.8295, 0.9928, 0.6121], ["C", 0.666, 0.1638, 0.6124], ["C", 0.8317, 0.4988, 0.612], ["C", 0.0015, 0.8325, 0.6123], ["C", 0.9961, 0.3306, 0.615], ["Si", 0.1677, 0.6673, 0.5695], ["Si", 0.333, 0.0002, 0.5694], ["Si", 0.1668, 0.1667, 0.5696], ["Si", 0.3333, 0.4998, 0.5698], ["Si", 0.4995, 0.8326, 0.5693], ["Si", 0.4996, 0.3319, 0.5697], ["Si", 0.6664, 0.6658, 0.5688], ["Si", 0.8323, 0.9986, 0.5692], ["Si", 0.6667, 0.1663, 0.5694], ["Si", 0.8326, 0.4995, 0.5692], ["Si", 0.0006, 0.8333, 0.5693], ["Si", 0.9988, 0.3325, 0.5703], ["C", 0.1667, 0.5, 0.5551], ["C", 0.3333, 0.8333, 0.5551], ["C", 0.1667, 1.0, 0.5551], ["C", 0.3333, 0.3333, 0.5551], ["C", 0.5, 0.6667, 0.5551], ["C", 0.5, 0.1667, 0.5551], ["C", 0.6667, 0.5, 0.5551], ["C", 0.8333, 0.8333, 0.5551], ["C", 0.6667, 1.0, 0.5551], ["C", 0.8333, 0.3333, 0.5551], ["C", 0.0, 0.6667, 0.5551], ["C", 0.0, 0.1667, 0.5551], ["Si", 0.1667, 0.5, 0.5118], ["Si", 0.3333, 0.8333, 0.5118], ["Si", 0.1667, 1.0, 0.5118], ["Si", 0.3333, 0.3333, 0.5118], ["Si", 0.5, 0.6667, 0.5118], ["Si", 0.5, 0.1667, 0.5118], ["Si", 0.6667, 0.5, 0.5118], ["Si", 0.8333, 0.8333, 0.5118], ["Si", 0.6667, 1.0, 0.5118], ["Si", 0.8333, 0.3333, 0.5118], ["Si", 0.0, 0.6667, 0.5118], ["Si", 0.0, 0.1667, 0.5118], ["C", 0.1667, 0.6667, 0.4974], ["C", 0.3333, 0.0, 0.4974], ["C", 0.1667, 0.1667, 0.4974], ["C", 0.3333, 0.5, 0.4974], ["C", 0.5, 0.8333, 0.4974], ["C", 0.5, 0.3333, 0.4974], ["C", 0.6667, 0.6667, 0.4974], ["C", 0.8333, 0.0, 0.4974], ["C", 0.6667, 0.1667, 0.4974], ["C", 0.8333, 0.5, 0.4974], ["C", 0.0, 0.8333, 0.4974], ["C", 0.0, 0.3333, 0.4974], ["Si", 0.1667, 0.6667, 0.4542], ["Si", 0.3333, 0.0, 0.4542], ["Si", 0.1667, 0.1667, 0.4542], ["Si", 0.3333, 0.5, 0.4542], ["Si", 0.5, 0.8333, 0.4542], ["Si", 0.5, 0.3333, 0.4542], ["Si", 0.6667, 0.6667, 0.4542], ["Si", 0.8333, 0.0, 0.4542], ["Si", 0.6667, 0.1667, 0.4542], ["Si", 0.8333, 0.5, 0.4542], ["Si", 0.0, 0.8333, 0.4542], ["Si", 0.0, 0.3333, 0.4542], ["C", 1.0, 0.5, 0.4399], ["C", 0.1667, 0.8333, 0.4399], ["C", 0.0, 0.0, 0.4399], ["C", 0.1667, 0.3333, 0.4399], ["C", 0.3333, 0.6667, 0.4399], ["C", 0.3333, 0.1667, 0.4399], ["C", 0.5, 0.5, 0.4399], ["C", 0.6667, 0.8333, 0.4399], ["C", 0.5, 1.0, 0.4399], ["C", 0.6667, 0.3333, 0.4399], ["C", 0.8333, 0.6667, 0.4399], ["C", 0.8333, 0.1667, 0.4399], ["Si", 1.0, 0.5, 0.3966], ["Si", 0.1667, 0.8333, 0.3966], ["Si", 0.0, 0.0, 0.3966], ["Si", 0.1667, 0.3333, 0.3966], ["Si", 0.3333, 0.6667, 0.3966], ["Si", 0.3333, 0.1667, 0.3966], ["Si", 0.5, 0.5, 0.3966], ["Si", 0.6667, 0.8333, 0.3966], ["Si", 0.5, 1.0, 0.3966], ["Si", 0.6667, 0.3333, 0.3966], ["Si", 0.8333, 0.6667, 0.3966], ["Si", 0.8333, 0.1667, 0.3966], ["C", 0.1667, 0.6667, 0.3822], ["C", 0.3333, 0.0, 0.3822], ["C", 0.1667, 0.1667, 0.3822], ["C", 0.3333, 0.5, 0.3822], ["C", 0.5, 0.8333, 0.3822], ["C", 0.5, 0.3333, 0.3822], ["C", 0.6667, 0.6667, 0.3822], ["C", 0.8333, 0.0, 0.3822], ["C", 0.6667, 0.1667, 0.3822], ["C", 0.8333, 0.5, 0.3822], ["C", 0.0, 0.8333, 0.3822], ["C", 0.0, 0.3333, 0.3822], ["H", 0.1667, 0.6667, 0.3577], ["H", 0.3333, 0.0, 0.3577], ["H", 0.1667, 0.1667, 0.3577], ["H", 0.3333, 0.5, 0.3577], ["H", 0.5, 0.8333, 0.3577], ["H", 0.5, 0.3333, 0.3577], ["H", 0.6667, 0.6667, 0.3577], ["H", 0.8333, 0.0, 0.3577], ["H", 0.6667, 0.1667, 0.3577], ["H", 0.8333, 0.5, 0.3577], ["H", 0.0, 0.8333, 0.3577], ["H", 0.0, 0.3333, 0.3577], ["Si", 0.0008, 0.5034, 0.0005], ["Si", 0.1619, 0.8321, 1.0], ["Si", 0.9997, 0.0011, 0.0009], ["Si", 0.1659, 0.3331, 0.0015], ["Si", 0.3347, 0.675, 0.9997], ["Si", 0.3364, 0.1696, 0.0001], ["Si", 0.4996, 0.5029, 0.9992], ["Si", 0.6639, 0.8334, 0.001], ["Si", 0.5085, 0.0064, 0.9994], ["Si", 0.6687, 0.3362, 0.9997], ["Si", 0.8305, 0.6702, 0.0006], ["Si", 0.8348, 0.165, 0.0014], ["C", 0.1661, 0.669, 0.0148], ["C", 0.3346, 0.0002, 0.0126], ["C", 0.1683, 0.1672, 0.0149], ["C", 0.3331, 0.5039, 0.0136], ["C", 0.5007, 0.8379, 0.0148], ["C", 0.5019, 0.3359, 0.0139], ["C", 0.6647, 0.6671, 0.0148], ["C", 0.8336, 0.9995, 0.0152], ["C", 0.6703, 0.1713, 0.0147], ["C", 0.8333, 0.5031, 0.0139], ["C", 0.9987, 0.8347, 0.0148], ["C", 0.9999, 0.3353, 0.0144], ["Si", 0.1666, 0.667, 0.0576], ["Si", 0.3336, 0.9995, 0.057], ["Si", 0.167, 0.1665, 0.0578], ["Si", 0.3335, 0.5011, 0.0572], ["Si", 0.4998, 0.8342, 0.0576], ["Si", 0.5005, 0.3339, 0.0573], ["Si", 0.6661, 0.6664, 0.0577], ["Si", 0.8333, 0.9996, 0.0579], ["Si", 0.6671, 0.1674, 0.0577], ["Si", 0.833, 0.5004, 0.0574], ["Si", 0.9996, 0.8334, 0.0578], ["Si", 0.9999, 0.3339, 0.0577], ["C", 0.1667, 0.5, 0.0719], ["C", 0.3333, 0.8333, 0.0719], ["C", 0.1667, 1.0, 0.0719], ["C", 0.3333, 0.3333, 0.0719], ["C", 0.5, 0.6667, 0.0719], ["C", 0.5, 0.1667, 0.0719], ["C", 0.6667, 0.5, 0.0719], ["C", 0.8333, 0.8333, 0.0719], ["C", 0.6667, 1.0, 0.0719], ["C", 0.8333, 0.3333, 0.0719], ["C", 0.0, 0.6667, 0.0719], ["C", 0.0, 0.1667, 0.0719], ["Si", 0.1667, 0.5, 0.1152], ["Si", 0.3333, 0.8333, 0.1152], ["Si", 0.1667, 1.0, 0.1152], ["Si", 0.3333, 0.3333, 0.1152], ["Si", 0.5, 0.6667, 0.1152], ["Si", 0.5, 0.1667, 0.1152], ["Si", 0.6667, 0.5, 0.1152], ["Si", 0.8333, 0.8333, 0.1152], ["Si", 0.6667, 1.0, 0.1152], ["Si", 0.8333, 0.3333, 0.1152], ["Si", 0.0, 0.6667, 0.1152], ["Si", 0.0, 0.1667, 0.1152], ["C", 0.1667, 0.6667, 0.1297], ["C", 0.3333, 0.0, 0.1297], ["C", 0.1667, 0.1667, 0.1297], ["C", 0.3333, 0.5, 0.1297], ["C", 0.5, 0.8333, 0.1297], ["C", 0.5, 0.3333, 0.1297], ["C", 0.6667, 0.6667, 0.1297], ["C", 0.8333, 0.0, 0.1297], ["C", 0.6667, 0.1667, 0.1297], ["C", 0.8333, 0.5, 0.1297], ["C", 0.0, 0.8333, 0.1297], ["C", 0.0, 0.3333, 0.1297], ["Si", 0.1667, 0.6667, 0.1728], ["Si", 0.3333, 0.0, 0.1728], ["Si", 0.1667, 0.1667, 0.1728], ["Si", 0.3333, 0.5, 0.1728], ["Si", 0.5, 0.8333, 0.1728], ["Si", 0.5, 0.3333, 0.1728], ["Si", 0.6667, 0.6667, 0.1728], ["Si", 0.8333, 0.0, 0.1728], ["Si", 0.6667, 0.1667, 0.1728], ["Si", 0.8333, 0.5, 0.1728], ["Si", 0.0, 0.8333, 0.1728], ["Si", 0.0, 0.3333, 0.1728], ["C", 1.0, 0.5, 0.1871], ["C", 0.1667, 0.8333, 0.1871], ["C", 0.0, 0.0, 0.1871], ["C", 0.1667, 0.3333, 0.1871], ["C", 0.3333, 0.6667, 0.1871], ["C", 0.3333, 0.1667, 0.1871], ["C", 0.5, 0.5, 0.1871], ["C", 0.6667, 0.8333, 0.1871], ["C", 0.5, 1.0, 0.1871], ["C", 0.6667, 0.3333, 0.1871], ["C", 0.8333, 0.6667, 0.1871], ["C", 0.8333, 0.1667, 0.1871], ["Si", 1.0, 0.5, 0.2304], ["Si", 0.1667, 0.8333, 0.2304], ["Si", 0.0, 0.0, 0.2304], ["Si", 0.1667, 0.3333, 0.2304], ["Si", 0.3333, 0.6667, 0.2304], ["Si", 0.3333, 0.1667, 0.2304], ["Si", 0.5, 0.5, 0.2304], ["Si", 0.6667, 0.8333, 0.2304], ["Si", 0.5, 1.0, 0.2304], ["Si", 0.6667, 0.3333, 0.2304], ["Si", 0.8333, 0.6667, 0.2304], ["Si", 0.8333, 0.1667, 0.2304], ["C", 0.1667, 0.6667, 0.2449], ["C", 0.3333, 0.0, 0.2449], ["C", 0.1667, 0.1667, 0.2449], ["C", 0.3333, 0.5, 0.2449], ["C", 0.5, 0.8333, 0.2449], ["C", 0.5, 0.3333, 0.2449], ["C", 0.6667, 0.6667, 0.2449], ["C", 0.8333, 0.0, 0.2449], ["C", 0.6667, 0.1667, 0.2449], ["C", 0.8333, 0.5, 0.2449], ["C", 0.0, 0.8333, 0.2449], ["C", 0.0, 0.3333, 0.2449], ["H", 0.1667, 0.6667, 0.2694], ["H", 0.3333, 0.0, 0.2694], ["H", 0.1667, 0.1667, 0.2694], ["H", 0.3333, 0.5, 0.2694], ["H", 0.5, 0.8333, 0.2694], ["H", 0.5, 0.3333, 0.2694], ["H", 0.6667, 0.6667, 0.2694], ["H", 0.8333, 0.0, 0.2694], ["H", 0.6667, 0.1667, 0.2694], ["H", 0.8333, 0.5, 0.2694], ["H", 0.0, 0.8333, 0.2694], ["H", 0.0, 0.3333, 0.2694], ["O", 0.9507, 0.6038, 0.7811], ["O", 0.0018, 0.5135, 0.9626], ["Zr", 0.5738, 0.079, 0.862], ["O", 0.8329, 0.1543, 0.964], ["O", 0.9716, 0.8082, 0.9022], ["Zr", 0.4817, 0.6199, 0.6945], ["O", 0.3318, 0.6922, 0.9626], ["O", 0.4398, 0.0358, 0.7241], ["O", 0.7268, 0.5106, 0.8367], ["Zr", 0.7679, 0.6157, 0.753], ["Zr", 0.0162, 0.7998, 0.8045], ["O", 0.6001, 0.9035, 0.8494], ["O", 0.8639, 0.808, 0.7779], ["O", 0.3184, 0.1579, 0.6661], ["O", 0.8324, 0.6775, 0.9626], ["O", 0.5101, 0.4927, 0.6634], ["La", 0.5118, 0.303, 0.6999], ["O", 0.7317, 0.0673, 0.8989], ["La", 0.383, 0.0486, 0.7737], ["O", 0.281, 0.1515, 0.7351], ["O", 0.0021, 0.8601, 0.7151], ["O", 0.1761, 0.8421, 0.6654], ["O", 0.1428, 0.8221, 0.9621], ["O", 0.429, 0.4628, 0.8496], ["O", 0.2934, 0.3475, 0.911], ["O", 0.3502, 0.9166, 0.8667], ["O", 0.1812, 0.9925, 0.8075], ["O", 0.0808, 0.4435, 0.861], ["La", 0.3416, 0.9291, 0.9289], ["O", 0.3209, 0.641, 0.8301], ["O", 0.4931, 0.9939, 0.6629], ["O", 0.4997, 0.5011, 0.962], ["O", 0.0083, 0.0983, 0.9018], ["O", 0.3389, 0.1732, 0.9622], ["La", 0.7715, 0.9494, 0.8098], ["O", 0.5168, 0.1988, 0.8284], ["O", 0.5742, 0.9538, 0.7843], ["O", 0.3444, 0.6689, 0.6661], ["Zr", 0.2117, 0.3969, 0.8301], ["Zr", 0.1417, 0.0585, 0.6991], ["O", 0.6729, 0.6737, 0.7215], ["Zr", 0.9349, 0.2173, 0.879], ["Zr", 0.8353, 0.6665, 0.8706], ["O", 0.9931, 0.9958, 0.6633], ["La", 0.1445, 0.0328, 0.8631], ["O", 0.9299, 0.3359, 0.9131], ["O", 0.0659, 0.1936, 0.8439], ["O", 0.5157, 0.8113, 0.715], ["O", 0.858, 0.541, 0.7234], ["Zr", 0.9878, 0.6863, 0.691], ["O", 0.0218, 0.1373, 0.7177], ["La", 0.532, 0.3929, 0.923], ["O", 0.6138, 0.4351, 0.7745], ["O", 0.533, 0.0297, 0.9617], ["O", 0.1439, 0.6831, 0.9074], ["O", 0.9111, 0.8503, 0.8393], ["O", 0.8112, 0.1246, 0.6648], ["O", 0.3962, 0.4383, 0.7182], ["O", 0.5818, 0.7103, 0.8095], ["O", 0.6476, 0.7974, 0.6628], ["O", 0.1749, 0.7137, 0.7181], ["La", 0.2128, 0.3255, 0.752], ["O", 0.0301, 0.6818, 0.8437], ["O", 0.3128, 0.5951, 0.7586], ["La", 0.2134, 0.508, 0.9294], ["O", 0.7887, 0.1933, 0.8432], ["O", 0.8396, 0.6749, 0.6627], ["O", 0.2512, 0.7911, 0.7846], ["O", 0.1579, 0.3181, 0.9642], ["O", 0.6704, 0.692, 0.8861], ["Zr", 0.2169, 0.6974, 0.8646], ["O", 0.1677, 0.3325, 0.6654], ["Zr", 0.5244, 0.3887, 0.8174], ["Zr", 0.734, 0.2103, 0.9339], ["O", 0.3741, 0.6733, 0.8888], ["O", 0.8002, 0.5205, 0.9042], ["O", 0.6742, 0.3286, 0.6646], ["O", 0.6568, 0.8303, 0.9644], ["Zr", 0.9658, 0.6488, 0.9347], ["O", 0.003, 0.5299, 0.6634], ["O", 0.036, 0.3989, 0.7387], ["O", 0.2556, 0.0707, 0.9077], ["Zr", 0.5154, 0.6844, 0.8579], ["O", 0.6743, 0.3346, 0.9613], ["O", 0.3163, 0.3231, 0.8004], ["La", 0.9777, 0.3282, 0.6894], ["Zr", 0.1165, 0.5935, 0.7556], ["Zr", 0.3787, 0.8665, 0.6965], ["O", 0.5647, 0.177, 0.9011], ["La", 0.8011, 0.8897, 0.9268], ["O", 0.0035, 0.0057, 0.963], ["Zr", 0.1719, 0.1645, 0.9357], ["La", 0.7928, 0.926, 0.7011], ["O", 0.0892, 0.4159, 0.798], ["Zr", 0.4234, 0.7464, 0.7891], ["La", 0.8972, 0.4282, 0.8222]]}, "definitions": "The barrier for holes is the channel's valence edge less the insulator's, and that for electrons is the insulator's conduction edge less the channel's. By our own rule, the glass's valence edge passes over one filled level for every 20 anions, which in oxides usually puts it 0.2 to 0.7 eV under the highest, and with nitrogen can put it further. Its conduction edge passes over up to as many empty levels that are spread over fewer than ten atoms.", "run_times": ["r²SCAN and HSE06 on the channel's crystal (8 atoms): 8 s on 16 vCPUs (Intel Xeon).", "melt, quench and vibrations of the glass with PET-MAD, 6 runs (98 atoms): 708 to 824 s each on 4 vCPUs (Intel Xeon).", "r²SCAN relaxation of the glass in the DFT code, 6 runs (98 atoms): 171 to 575 s each on 16 vCPUs (AMD EPYC, Intel Xeon).", "levels of the glass in the DFT code, once with HSE06 and twice with dielectric-dependent PBE0, 6 runs (98 atoms): 228 to 655 s each on 16 vCPUs (AMD EPYC, Intel Xeon).", "melt and quench of the insulator on the channel with PET-MAD, 10 runs (264 atoms): 889 to 1,684 s each on 16 vCPUs (AMD EPYC, Intel Xeon).", "r²SCAN relaxation of the stack in the DFT code, 10 runs (360 atoms): 170 to 428 s each on 16 vCPUs (AMD EPYC, Intel Xeon)."]}